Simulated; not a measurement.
{"formula": "Ca3GaAs3", "space_group": "Pnma", "property": "Seebeck coefficient against doping and temperature", "of": {"carriers": "holes"}, "method": {"name": "Boltzmann equation at a constant relaxation time, on HSE06's bands with spin–orbit coupling, as our own script fitted them to its levels and r²SCAN's", "program": "The DFT code and BoltzTraP2 26.3.1", "known_error": "In our tests on 16 doped crystals with gaps under 1 eV in r²SCAN, it missed 66 measured coefficients by 20 μV/K in the median, and nine in ten by under 70. Our checks add no k-points between the lines that a note describes, so a value can occasionally be off by several times what they show, above all where many bands cross near an edge, as in a supercell."}, "notes": ["Each mass is that of one parabolic band with as many holes and the same conductivity or Seebeck coefficient. Those are of the holes alone, and count the undoped crystal's own among them.", "The values without an axis are for grains of all orientations side by side.", "While one sign of carrier conducts, the coefficient depends on how the relaxation time changes with energy, and not on its length. The second set of values has scattering in proportion to the density of states, which in doped crystals missed measurements by more, nearly always falling short, and sometimes had the wrong sign.", "Doping only moves the Fermi level in the static crystal's bands, which is crude at 10²¹ per cm³. Phonon drag and polarons are left out, and whether the crystal can be so doped or so heated isn't calculated."], "caution": "Some of these results are doubtful; see the notes after them.", "structure": {"cell": {"a": 12.216, "b": 4.192, "c": 13.42}, "sites": [["Ca", "4c", 0.0647, 0.25, 0.1084], ["Ca", "4c", 0.2733, 0.25, 0.2847], ["Ca", "4c", 0.3526, 0.25, 0.9991], ["Ga", "4c", 0.0625, 0.25, 0.7025], ["As", "4c", 0.0421, 0.25, 0.3506], ["As", "4c", 0.1057, 0.25, 0.8864], ["As", "4c", 0.2483, 0.25, 0.6225]], "relaxed_in": "r²SCAN", "starting_structure": "a calculated one from the Materials Project"}, "values": {"net_doping_per_cm3": [1e+18, 1e+19, 1e+20, 1e+21], "seebeck_coefficient_microvolt_per_K": {"300 K": [367, 188, 86, 12], "600 K": [498, 307, 151, 42], "900 K": [505, 378, 201, 72]}, "seebeck_coefficient_with_scattering_by_density_of_states_microvolt_per_K": {"300 K": [294, 114, 27, -18], "600 K": [402, 210, 66, -17], "900 K": [431, 278, 108, -6]}, "seebeck_coefficient_by_axis_microvolt_per_K": {"a": {"300 K": [392, 212, 99, -8], "600 K": [523, 330, 161, 15], "900 K": [528, 387, 200, 39]}, "b": {"300 K": [361, 181, 77, 32], "600 K": [488, 297, 146, 66], "900 K": [467, 378, 206, 98]}, "c": {"300 K": [365, 187, 94, -19], "600 K": [501, 310, 153, 5], "900 K": [562, 374, 192, 31]}}, "conductivity_over_relaxation_time_1e18_per_ohm_m_s": {"300 K": [0.07, 0.64, 4.5, 23], "600 K": [0.052, 0.5, 4.2, 22], "900 K": [0.045, 0.41, 3.7, 21]}, "conductivity_over_relaxation_time_by_axis_1e18_per_ohm_m_s": {"a": {"300 K": [0.032, 0.31, 2.9, 13], "600 K": [0.029, 0.29, 2.8, 13], "900 K": [0.027, 0.25, 2.4, 12]}, "b": {"300 K": [0.12, 1.1, 6.8, 39], "600 K": [0.083, 0.8, 6.3, 38], "900 K": [0.071, 0.63, 5.5, 37]}, "c": {"300 K": [0.058, 0.52, 3.8, 16], "600 K": [0.043, 0.42, 3.6, 16], "900 K": [0.036, 0.34, 3.1, 14]}}, "undoped_seebeck_coefficient_microvolt_per_K": {"600 K": -296, "900 K": -266}, "undoped_seebeck_coefficient_with_scattering_by_density_of_states_microvolt_per_K": {"600 K": 39, "900 K": -134}, "undoped_seebeck_coefficient_by_axis_microvolt_per_K": {"a": {"600 K": -257, "900 K": -171}, "b": {"600 K": -474, "900 K": -405}, "c": {"600 K": 670, "900 K": 496}}, "undoped_conductivity_over_relaxation_time_1e18_per_ohm_m_s": {"600 K": 0.00049, "900 K": 0.02}, "undoped_conductivity_over_relaxation_time_by_axis_1e18_per_ohm_m_s": {"a": {"600 K": 0.00027, "900 K": 0.011}, "b": {"600 K": 0.001, "900 K": 0.043}, "c": {"600 K": 0.00018, "900 K": 0.0065}}, "undoped_carriers_of_each_sign_per_cm3": {"600 K": 3400000000000000.0, "900 K": 1.6e+17}, "fermi_level_below_the_valence_band_top_eV": {"300 K": [-0.04, 0.02, 0.14, 0.41], "600 K": [-0.16, -0.04, 0.12, 0.4], "900 K": [-0.31, -0.13, 0.07, 0.37]}, "conductivity_mass_in_electron_masses": {"300 K": [0.4, 0.44, 0.62, 1.2], "600 K": [0.54, 0.56, 0.67, 1.3], "900 K": [0.68, 0.69, 0.77, 1.3]}, "seebeck_mass_in_electron_masses": {"300 K": [0.37, 0.4, 0.65, 0.41], "600 K": [0.52, 0.54, 0.67, 0.71], "900 K": [0.63, 0.64, 0.7, 0.82]}, "highest_power_factor_over_relaxation_time_1e10_W_per_m_K2_s": {"300 K": 3.7, "600 K": 10, "900 K": 16}, "doping_at_that_power_factor_per_cm3": {"300 K": 2e+20, "600 K": 2e+20, "900 K": 2e+20}, "seebeck_coefficient_at_that_power_factor_microvolt_per_K": {"300 K": 71, "600 K": 126, "900 K": 150}, "with_a_coefficient_of_at_least_100_microvolt_per_K": {"highest_power_factor_over_relaxation_time_1e10_W_per_m_K2_s": {"300 K": 2.9}, "doping_at_that_power_factor_per_cm3": {"300 K": 6e+19}, "seebeck_coefficient_at_that_power_factor_microvolt_per_K": {"300 K": 100}}, "gap_of_these_bands_eV": 0.95}, "ground_state": {"method": "r²SCAN", "program": "dft", "energy_above_hull_meV_per_atom": 0, "magnetic_order": "none"}, "notes_on_the_results": {"notes": ["The bands are r²SCAN's, corrected by a fit to HSE06's own levels at 34 k-points. Near the edges the fit misses a point that is left out of it by about 7 meV, on average.", "The bands have a gap of 0.95 eV, against a gap of 0.68 eV in r²SCAN with spin–orbit coupling. HSE06 was made self-consistent on a thin k-mesh, which can widen a narrow gap by about 0.05 eV.", "The sums count the calculated bands' states within 1.2 eV of the band edges, with BoltzTraP2's limit on the Fermi function's argument (fd._FD_XMAX) set to 60. For the second set, our script finds the mean squared velocity at each energy in bins of 0.005 meV, on up to eight randomly shifted k-meshes.", "BoltzTraP2 interpolated the bands from 204 k-points that symmetry leaves distinct, and misses further points near the edges by about 2 meV. The crystal's lattice planes lie up to 13.4 Å apart, so each k-point near a band edge was put on a line of 12 across the zone, at right angles to those planes. As a check, the sums were repeated with lines of half as many, and with a Fourier series that is smoother from one line to the next, each time with other random shifts. That changes the given tables of Seebeck coefficients and conductivities by 3% or less, with a coefficient's size taken as at least 86 μV/K and at most 500.", "The undoped crystal's own electrons and holes change the coefficient by 10 μV/K or more up to 10¹⁸ per cm³ at 900 K, and the second set's often at heavier doping and lower temperature too. Those values hang on the gap, and on giving electrons and holes the same relaxation time.", "The undoped values hang on the gap, and the coefficient above all on the assumption that electrons and holes have the same relaxation time. At 600 K the two sets disagree even in its sign, so the bands alone don't settle it. At 600 K they hold only for a perfect crystal, since a real one's defects can outnumber so few carriers. At 300 K so few carriers cross the gap that they aren't given.", "The highest power factor is sought among the dopings of 10¹⁷ to 10²¹ per cm³ that give the coefficient the carriers' own sign, and leave the Fermi level within 0.5 eV of the gap. At 300 K its coefficient is under 100 μV/K in size, so the carriers' own conduction of heat would leave a poor thermoelectric.", "The remaining notes are on the crystal's structure and ground state.", "At its size, the gap in r²SCAN is typically 20 to 40% too narrow, by our tests, and can be under half the real one."]}, "run_times": {"this_property": ["r²SCAN+SOC single point with band energies, 7 runs (28 atoms, 32 k-points): from 31 s (bands at 4 k-points) to 3.2 min (bands at 28 k-points) on 16 vCPUs, summing to 14 min.", "Gaussian-process model of a hybrid's correction to the bands, 3 runs: 2 to 3 s each on 4 vCPUs (AMD EPYC), summing to 7 s.", "HSE06+SOC single point with band energies, 5 runs (28 atoms, 6 k-points, bands at 6 k-points, light settings): 4.3 to 6.7 min each on 32 vCPUs (Intel Xeon), summing to 27 min.", "r²SCAN+SOC single point with band energies, 2 runs (28 atoms, 32 k-points): 2.6 min (bands at 29 k-points) and 3.8 min (bands at 30 k-points) on 16 vCPUs (Intel Xeon).", "BoltzTraP2, band interpolation and Boltzmann transport, 3 runs (28 atoms, 19 bands): from 9 s to 12 s (both of those: 204 irreducible k-points) on 4 vCPUs (AMD EPYC), summing to 32 s.", "Together these used 20 vCPU-hours."]}}